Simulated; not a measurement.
{"material": "amorphous C₆₅Si₃₀H₅ at 2.129 g/cm³", "family": "covalent amorphous films", "design": {"base": "C", "second": "H", "second_percent": 5, "third": "Si", "third_percent": 30, "fourth": null, "fourth_percent": 0, "packing": 78}, "nominal_atomic_percent": {"C": 65.0, "H": 5.0, "Si": 30.0}, "method": "Learned potentials (NEPs) cooled 6 melts of about 104 atoms (starting temperature 3800 to 4000 K) at 33 to 140 K/ps, at the design's density. Of several coolings of each, the amorphous one of lowest energy was annealed by the learned potential PET-MAD. The amorphous ones were 4 from NEP89. r²SCAN+rVV10 then relaxed each glass's atoms at 0 K. Springs hindered gas molecules from forming while it was hot, and where there is Si they also hinder any O from bonding to C or H. The density is an input. So fast a quench leaves far more dangling bonds than a real film has, and the composition may really crystallise or unmix. VASP then calculated the cells in r²SCAN+rVV10 at one k-point, without spin. A cell counts as relaxed if no force is over 0.15 eV/Å. A learned potential proposes how the ions follow a strain or a field, and directions in which it slides are pinned. That can leave one cell's modulus a fifth too high. The moduli are Voigt's averages, an upper bound. Neighbours are counted within 0.4 Å of the sum of their covalent radii but not across four-membered rings, and their means are over the atoms other than hydrogen. The mean bond length averages each kind of bond's median, and leaves out bonds to hydrogen. The formation energy is from the elements' crystals and molecules, whose runs had their own cutoff and k-meshes, with no correction. The electrons' responses are plain r²SCAN's. The spectrum is of independent electrons on a finer mesh, with the empty bands raised by HSE06's shift. The index is at 633 nm, from ε∞ in a finite field, with that spectrum's dispersion. A defect's absorption can pull a cell's index below √ε∞.", "check_against_measurements": {"summary": "Against measurements on deposited films, at their measured densities, this method's mean error, and its root-mean-square error in a change, were: Young's modulus 15% high and 31% (9 cases, and 4 with no value); index 31% high and 76% (10 cases, and 7 with no value); dielectric constant κ 4% low and 23% (13 cases, and 1 with no value). Over amorphous materials of all sorts, they were 1% high and 2% for 50 bond lengths, and 1% high and 13% for 53 coordination numbers. The index did no better than predicting no change. No formation energy or thermal conductivity was compared.", "properties": {"Young's modulus": {"bar": "missed, with an error in a change of 31%, against a bar of 22% and 143% for predicting no change", "least_change_taken_as_resolved": "37%"}, "dielectric constant κ": {"bar": "missed, with an error in a change of 23%, against a bar of 15% and 40% for predicting no change", "least_change_taken_as_resolved": "27%"}, "mean bond length": {"bar": "missed, with an error in a change of 2.7% among films, against a bar of 2% and 22% for predicting no change", "least_change_taken_as_resolved": "4%"}, "mean coordination number": {"bar": "missed, with an error in a change of 13% (15% among films), against a bar of 10% and 69% for predicting no change", "least_change_taken_as_resolved": "17%"}}, "failed": {"refractive index": "an error in a change of 76%, against a bar of 3.5% and 18% for predicting no change"}}, "density_g_per_cm3": {"mean": 2.129, "standard_error": 0.0, "cells": 4}, "youngs_modulus_gpa": {"mean": 145.781, "standard_error": 3.887, "cells": 4}, "mean_coordination": {"mean": 3.421, "standard_error": 0.008, "cells": 4}, "mean_bond_length_angstrom": {"mean": 1.772, "standard_error": 0.005, "cells": 4}, "formation_energy_ev_per_atom": {"mean": 0.489, "standard_error": 0.009, "cells": 4}, "pressure_gpa": {"mean": -2.083, "standard_error": 0.888, "cells": 4}, "reuss_lower_bound_on_youngs_modulus_gpa": 126.17, "neighbours": {"C": {"C": {"number": 1.956, "median_distance_angstrom": 1.431}, "H": {"number": 0.074, "median_distance_angstrom": 1.091}, "Si": {"number": 1.167, "median_distance_angstrom": 1.895}}, "H": {"C": {"number": 0.909, "median_distance_angstrom": 1.091}, "Si": {"number": 0.091, "median_distance_angstrom": 1.479}}, "Si": {"C": {"number": 2.54, "median_distance_angstrom": 1.895}, "Si": {"number": 1.355, "median_distance_angstrom": 2.383}}}, "notes_on_the_results": {"remarks": ["2 of the 6 melts ended with crystallites or stacked layers, and are left out.", "Cell 3 gave no response to a field. Its ε∞ was very uneven or far too large, as a level in the gap can make it, and is left out.", "Cell 4 gave no response to a field. Its ε∞ was very uneven or far too large, as a level in the gap can make it, and is left out.", "HSE06's highest filled and lowest empty levels at Γ, which may be a defect's, lie 0.36, 0.55 eV apart in the cells. It puts the six levels on each side of the gap 0.44 eV further apart, on average, than r²SCAN does."]}, "run_times": ["melt and quenches on learned NEPs in LAMMPS, and an anneal on PET-MAD-S 1.6, 6 runs (101 to 105 atoms): 5,407 to 5,930 s each on 4 vCPUs (AMD EPYC).", "r²SCAN+rVV10 relaxation in VASP, 4 runs (101 to 105 atoms): 318 to 944 s each on 16 vCPUs (AMD EPYC, Intel Xeon).", "r²SCAN response to a field in VASP, 2 runs (101 to 105 atoms): 1,177 to 2,894 s each on 16 vCPUs (AMD EPYC, Intel Xeon).", "a step, with no result: 4,032 s on 16 vCPUs (Intel Xeon).", "r²SCAN+rVV10 force constants in VASP, 2 runs (101 to 105 atoms): 287 to 721 s each on 16 vCPUs (AMD EPYC, Intel Xeon).", "r²SCAN+rVV10 elastic constants in VASP, 4 runs (101 to 105 atoms): 656 to 915 s each on 16 vCPUs (AMD EPYC, Intel Xeon).", "HSE06 levels in VASP, 2 runs (101 to 105 atoms): 84 to 107 s each on 16 vCPUs (AMD EPYC).", "r²SCAN optical spectrum in VASP, 2 runs (101 to 105 atoms): 328 to 352 s each on 16 vCPUs (AMD EPYC, Intel Xeon)."]}